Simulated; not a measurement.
{"formula": "Mg16GaAl12", "space_group": "I-43m", "property": "relaxed structure and formation energy", "method": {"name": "r²SCAN", "program": "dft", "known_error": "On alloys and other crystals with few anions or none in our tests, it missed measured formation enthalpies by 0.05 eV per atom and volumes by 1.5% on average. Its competing phases and elements may have used any of our builds. Put on one zero, their energies agreed within 0.13 meV per atom in nine of ten, but about one magnetic run in fifty ended in another state."}, "notes": ["A learned potential took the relaxation's first steps, and DFT finished it. No distortion of lower symmetry was looked for, except any that an order of spins or orbitals brings, so the crystal may be unstable against one.", "The hull is built from a list of measured and predicted phases of these elements, in the same method. Most of those were relaxed by a learned potential and then loosely by DFT, which in a few left the potential's cell as it was.", "The states at the Fermi level are averaged over about 0.1 eV.", "A label such as Mg1 counts that element's sites, in the structure's order.", "The formation energy is relative to hcp Mg, α-Ga and fcc Al.", "The relaxed crystal is itself among the listed phases, one from the Materials Project."], "caution": "Some of these results are doubtful; see the notes after them.", "structure": {"cell": {"a": 10.456}, "sites": [["Mg", "8c", 0.1664, 0.1664, 0.1664], ["Mg", "24g", 0.1431, 0.1431, 0.4565], ["Ga", "2a", 0, 0, 0], ["Al", "24g", 0.0912, 0.0912, 0.7233]], "relaxed_in": "r²SCAN", "before_relaxation": {"source": "a calculated one from the Materials Project", "space_group": "I-43m", "cell": {"a": 10.529}, "sites": [["Mg", "8c", 0.1676, 0.1676, 0.1676], ["Mg", "24g", 0.1424, 0.1424, 0.4564], ["Ga", "2a", 0, 0, 0], ["Al", "24g", 0.0915, 0.0915, 0.7222]]}}, "values": {"formation_energy_eV_per_atom": 0.0, "energy_above_hull_meV_per_atom": 31, "cohesive_energy_eV_per_atom": 2.53, "band_gap_eV": 0.0, "states_at_fermi_level_per_eV_per_atom": 0.33, "unenhanced_sommerfeld_coefficient_mJ_per_K2_per_mol_of_atoms": 0.78, "density_g_per_cm3": 2.27, "volume_Å3_per_atom": 19.71, "magnetic_order": "none", "dimensions_of_bonding": 3, "is_polar": false, "nearest_neighbours_Å": {"Al–Al": 2.7, "Mg–Al": 2.89, "Mg–Ga": 3.01}, "neighbours": {"Mg1": "1 Ga at 3.01 Å, 6 Al at 3.03 Å and 6 Mg (3 at 3.05 and 3 at 3.57 Å)", "Mg2": "5 Al (1 at 2.89, 2 at 2.94 and 2 at 3.14 Å) and 8 Mg (7 at 3.05 to 3.14 and 1 at 3.57 Å)", "Ga": "4 Mg at 3.01 Å and 12 Al at 3.19 Å", "Al": "3 Al (1 at 2.70 and 2 at 2.74 Å), 7 Mg at 2.89 to 3.14 Å and 1 Ga at 3.19 Å"}, "lowest_mixture_of_other_formulas": [{"formula": "Mg3Al2", "space_group": "P4_132", "share_of_atoms": 0.647, "formation_energy_eV_per_atom": -0.018, "structure_is_from": "OQMD"}, {"formula": "MgAl2", "space_group": "P6_3/mmc", "share_of_atoms": 0.233, "formation_energy_eV_per_atom": -0.012, "structure_is_from": "the Materials Project"}, {"formula": "Mg5Ga2", "space_group": "Ibam", "share_of_atoms": 0.121, "formation_energy_eV_per_atom": -0.142, "structure_is_from": "the Materials Project"}], "energy_above_that_mixture_meV_per_atom": 31}, "notes_on_the_results": {"notes": ["Another structure of this formula, one from the Materials Project in space group Cm, lies 18 meV per atom below the crystal. That structure has a formation energy of −0.019 eV per atom and 19.5 Å³ per atom, and is listed with 29 atoms in its primitive cell. On its own mesh of k-points, that structure's gap is zero in r²SCAN.", "No moments survive from a start with parallel spins."]}, "run_times": {"relaxation_and_ground_state": ["The learned potential PET-MAD, first guess at the structure, which DFT may not use (29 atoms): 14 s on 4 vCPUs (Intel Xeon).", "r²SCAN single point, 4 runs (29 atoms): from 10 s (4×4×4 k-mesh, light settings) to 28 s (6×6×6 k-mesh) on 4 vCPUs, summing to 75 s.", "r²SCAN relaxation, 2 runs (29 atoms, 5 steps): 53 s (4×4×4 k-mesh) and 2.2 min (6×6×6 k-mesh) on 4 vCPUs.", "r²SCAN single point with band energies (29 atoms, 5×5×5 k-mesh, bands at 29 k-points): 63 s on 4 vCPUs (Intel Xeon 6975P-C).", "Together these used 22 vCPU-minutes."]}}